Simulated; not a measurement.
{"formula": "BaAc2NpN5", "space_group": "Immm", "property": "orbital make-up of the electronic states", "method": {"name": "r²SCAN, with Löwdin's projections of the states", "program": "our DFT code", "known_error": "In our tests on 61 crystals, our DFT code and VASP agreed within 0.05 eV on a centre and 1 point on a share nine times in ten, but another choice of orbitals often changes a share by 10 to 60% of itself, and typically moves a centre by 0.1 eV, or by 0.3 for an early metal's d and 0.7 for a metal's p."}, "notes": ["Our DFT code projects the states on free atoms' orbitals, made orthogonal by Löwdin's method, and our own script averages over energy, so counts and shares are approximate.", "A shell's centre is the mean energy of the middle 80% of its filled states, over all its element's atoms, and its marks are the means around their 10% and 90% points. Its count includes its share of the bonds, so a formally empty shell has one too.", "What a shell has below the lowest energy that is counted, as in the 2s bands of N, O and F, is left out, so its count can be short.", "Energies are from the valence-band top, and states are counted down to −12 eV, or −17 for Ba 5p. A shell may have gaps between its marks, so its centre is a mean and needn't be a level. Weight in a distant band can pull a mark far out, and the centre too.", "In reality the 5f states of Np are much changed by spin–orbit coupling and by correlation, which are left out, so their figures are only a rough guide.", "The shares of the highest filled and the lowest empty state are means over any states that are degenerate with them. Those within 0.3 eV can differ, since a flatter band nearby can outweigh that state.", "The rest of the states lies in shells that aren't named, such as most elements' outer s, or in no orbital, as between the atoms. Most metals' empty p shells aren't projected on, so their neighbours' counts and shares take in part of that weight.", "The empty d shell of Ba is projected on for the shares, and not for the counts.", "The d shells of Ba, Ac and Np are wide enough to take in part of the neighbours' states, so their weight in the filled states can be too high.", "The f shell of Ac is empty in the free atom, so its count is mixed in from other states, and its weight in the filled states depends much on the projection.", "These states are calculated without spin–orbit coupling, which would split Ba 5p.", "The remaining notes are on the crystal's structure and ground state.", "With spin–orbit coupling a gap in r²SCAN is usually too narrow, so it needn't be nearer the real one than the gap without."], "caution": "The crystal's structure or ground state is in some doubt; see the notes after the results.", "structure": {"cell": {"a": 4.232, "b": 6.399, "c": 12.32}, "sites": [["Ba", "2a", 0, 0, 0], ["Ac", "4j", 0.5, 0, 0.2809], ["Np", "2c", 0.5, 0.5, 0], ["N", "2d", 0.5, 0, 0.5], ["N", "8l", 0, 0.2236, 0.3722]], "relaxed_in": "r²SCAN", "starting_structure": "a calculated one from the Alexandria database"}, "values": {"filled_shells": {"Ba 5p": {"electrons_per_atom": 5.9, "centre_eV": -13.09, "lower_mark_eV": -13.4, "upper_mark_eV": -12.3}, "Ac 6d": {"electrons_per_atom": 1.4, "centre_eV": -2.48, "lower_mark_eV": -7.3, "upper_mark_eV": -0.9}, "Ac 5f": {"electrons_per_atom": 0.4, "centre_eV": -2.04, "lower_mark_eV": -7.6, "upper_mark_eV": -0.6}, "Np 6d": {"electrons_per_atom": 1.9, "centre_eV": -3.25, "lower_mark_eV": -4.1, "upper_mark_eV": -2.1}, "Np 5f": {"electrons_per_atom": 3.8, "centre_eV": -1.96, "lower_mark_eV": -3.6, "upper_mark_eV": -0.8}, "N 2p": {"electrons_per_atom": 3.8, "centre_eV": -2.09, "lower_mark_eV": -3.6, "upper_mark_eV": -0.6}}, "shares_within_0.3_eV_of_the_valence_band_top_percent": {"N 2p": 72, "Np 5f": 8, "Ac 6d": 7, "Ac 5f": 2, "Ba 5d": 1, "the rest": 10}, "shares_within_0.3_eV_of_the_conduction_band_bottom_percent": {"Np 5f": 95, "Ac 6d": 2, "N 2p": 1, "Ba 5d": 1, "the rest": 1}, "shares_of_the_highest_filled_state_percent": {"N 2p": 68, "Np 5f": 11, "Ac 6d": 9, "Ac 5f": 1, "the rest": 12}, "shares_of_the_lowest_empty_state_percent": {"Np 5f": 82, "Ac 6d": 13, "Ba 5d": 3, "Np 6d": 1, "N 2p": 1, "the rest": 1}}, "ground_state": {"method": "r²SCAN", "program": "our DFT code", "energy_above_hull_meV_per_atom": 69, "magnetic_order": "none"}, "notes_on_the_results": {"notes": ["The highest energy at which Ba 5p holds most of the states is −12.80 eV, with no empty range between that and the next filled states.", "The remaining notes are on the crystal's structure and ground state.", "In r²SCAN, a gap as narrow as this crystal's is often half the real one, or less.", "Spin–orbit coupling takes the ground state's density of states at the Fermi level from 0.00 to 0.80 per eV per atom."]}, "run_times": {"this_property": ["Our DFT code, r²SCAN single point with density of states, 2 runs (9 atoms, 7×7×7 k-mesh, 14×14×14 k-mesh for the density of states): 56 to 58 s each on 16 vCPUs (Intel Xeon).", "Of these, the runs added for the analysis of the shells (methods run: r²SCAN) used 15 vCPU-minutes.", "Of these, the runs added for the analysis of the band edges (methods run: r²SCAN) used 15 vCPU-minutes.", "A calculation may also rest on runs that weren't added for it."]}}